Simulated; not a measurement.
{"material": "P3₁21 GeO₂(10-11) on Pm-3m FeCo(110)", "what": "A dielectric film's permittivity, and the inverse capacitance of its ideal interface, calculated in r²SCAN+rVV10", "check_against_measurements": "The interface capacitance from this method failed its check against measurements, so it is only an ideal, abrupt interface's and shouldn't be taken for a real device's. On six measured capacitors it did worse than guessing, being about 60 m²/F too low for two of amorphous Al₂O₃, for which sapphire stood in, and from 7 too low to 9 too high for the others. The permittivities were far better than guessing, but also missed the bars that were set beforehand: the static one through a few crystals with soft modes, and the electronic one narrowly.", "cell": {"method": "Both lattices are from r²SCAN+rVV10 in VASP, and the electrode is strained to fit the film. This is the pair's smallest fit, whose faces needn't be those that would grow. The learned potential PET-MAD, with D3's dispersion, relaxed 32 placings and chose the endings and how the two lie. The potential has no spin, so it held the electrode rigid, with stand-ins for any Fe or Co. r²SCAN+rVV10 in our DFT code then relaxed the stack to 0.01 eV/Å, within any symmetry that it nearly had, and with the electrode's last 3 Å held where that potential left it. In DFT the electrode started as a ferromagnet. It wasn't searched for unstable modes, and nothing tests whether the two would react.", "film": {"bulk_lattice_lengths_A": [4.927, 4.927, 5.651], "atoms": 126, "thickness_between_outer_atoms_A": 22.9, "plane_at_the_interface_before_relaxing": "2 O"}, "electrode": {"bulk_lattice_lengths_A": [2.828, 2.828, 2.828], "atoms": 60, "thickness_between_outer_atoms_A": 8.1, "plane_at_the_interface_before_relaxing": "6 Fe and 6 Co", "strain_in_the_plane": "+2.2% and +0.6%"}, "shortest_distance_across": "1.96 Å, from the electrode's Fe to the film's O"}, "with_frozen_ions": {"method": "r²SCAN+rVV10, with electrons and then holes drawn in by a charged sheet over the film. The ions are frozen.", "program": "our DFT code", "no_value": "The gate changed the filling of the film's own levels by more than our limit, which is 2% of the added carriers, with both electrons and holes. That says nothing of a real stack's leakage, since this functional's gaps are too narrow and the levels may belong to the film's cut faces."}, "bulk_crystal": {"method": "The dielectric response of the film's bulk crystal in r²SCAN+rVV10, along the film's normal, at 0 K and in a fixed cell", "program": "our DFT code", "known_error": "Against measurements, the electronic value was 5% too high on average (41 crystals). The static one was a median of 5% off (43), but up to 60% too high where a mode is soft, and over three times too high in rutile.", "pressure_at_this_lattice_GPa": -0.1, "static_permittivity": 6.07, "electronic_permittivity": 3.02}, "structure": {"about": "As relaxed above. The first 126 atoms are the film's.", "cell_in_the_plane_A": [[4.927, 0.0], [0.0, 14.162]], "symbols": "O O Ge O Ge O Ge O O O O Ge O Ge O Ge O O O O Ge O Ge O Ge O O O O Ge O Ge O Ge O O O O Ge O Ge O Ge O O O O Ge O Ge O Ge O O O O Ge O Ge O Ge O O O O Ge O Ge O Ge O O O O Ge O Ge O Ge O O O O Ge O Ge O Ge O O O O Ge O Ge O Ge O O O O Ge O Ge O Ge O O O O Ge O Ge O Ge O O O O Ge O Ge O Ge O O Fe Co Fe Co Fe Co Fe Co Fe Co Fe Co Fe Co Fe Co Fe Co Fe Co Fe Co Fe Co Fe Co Fe Co Fe Co Fe Co Fe Co Fe Co Fe Co Fe Co Fe Co Fe Co Fe Co Fe Co Fe Co Fe Co Fe Co Fe Co Fe Co Fe Co", "positions_A": "1.64 6.78 38.20; 2.02 1.83 37.64; 3.95 4.89 36.31; 4.78 3.59 37.07; 3.10 0.48 37.17; 2.28 4.58 36.45; 1.45 3.04 36.59; 4.39 6.51 36.15; 3.78 1.24 35.64; 1.37 2.57 34.88; 4.23 4.51 34.33; 3.56 0.58 34.07; 1.96 6.13 33.85; 0.28 3.10 33.66; 4.47 7.33 33.34; 3.57 5.86 33.28; 4.15 1.87 33.02; 1.20 3.66 32.30; 3.68 5.18 31.68; 1.75 7.02 30.88; 1.09 3.06 30.66; 1.92 1.54 30.44; 2.71 5.67 30.30; 4.38 2.79 30.14; 3.57 1.26 29.94; 1.72 4.37 29.70; 3.78 6.08 28.98; 3.74 0.73 28.28; 1.76 2.49 27.48; 3.59 5.59 27.31; 4.41 4.07 27.02; 2.74 1.16 26.92; 1.94 5.34 26.81; 1.13 3.82 26.54; 4.21 6.92 26.36; 3.79 1.55 25.58; 1.32 3.32 24.87; 4.23 5.05 24.07; 3.60 1.08 23.90; 1.95 6.64 23.62; 0.30 3.72 23.52; 1.94 0.83 23.42; 3.61 6.39 23.14; 4.23 2.40 22.96; 1.35 4.11 22.18; 3.80 5.94 21.46; 4.32 0.54 20.57; 1.17 3.64 20.51; 1.98 2.12 20.19; 2.73 6.33 20.15; 4.43 3.40 20.06; 3.64 1.89 19.70; 1.79 4.97 19.58; 3.68 6.80 18.76; 3.78 1.49 18.01; 1.68 3.19 17.10; 3.45 6.14 17.16; 4.34 4.66 17.01; 2.78 1.93 16.67; 1.82 5.96 16.60; 0.92 4.47 16.06; 1.77 0.54 16.11; 3.88 1.98 15.28; 4.10 13.86 38.20; 4.49 8.91 37.64; 1.48 11.97 36.31; 2.32 10.67 37.07; 0.64 7.56 37.17; 4.74 11.66 36.46; 3.91 10.12 36.59; 1.93 13.59 36.15; 1.32 8.32 35.64; 3.83 9.65 34.88; 1.77 11.60 34.33; 1.10 7.66 34.07; 4.43 13.21 33.85; 2.75 10.18 33.67; 2.01 14.41 33.34; 1.11 12.94 33.28; 1.69 8.95 33.02; 3.67 10.75 32.31; 1.22 12.27 31.68; 4.21 14.10 30.88; 3.55 10.14 30.66; 4.39 8.62 30.45; 0.25 12.76 30.30; 1.92 9.87 30.14; 1.10 8.34 29.94; 4.18 11.45 29.70; 1.31 13.16 28.98; 1.28 7.81 28.28; 4.21 9.57 27.48; 1.13 12.67 27.31; 1.94 11.15 27.02; 0.28 8.24 26.92; 4.40 12.42 26.82; 3.59 10.90 26.54; 1.74 14.00 26.36; 1.33 8.64 25.59; 3.78 10.42 24.87; 1.75 12.15 24.08; 1.14 8.16 23.92; 4.40 13.72 23.59; 2.75 10.82 23.53; 4.41 7.91 23.45; 1.13 13.47 23.12; 1.75 9.49 22.97; 3.77 11.22 22.18; 1.36 12.98 21.46; 1.72 7.64 20.70; 3.59 10.75 20.51; 4.39 9.21 20.23; 0.38 13.35 20.06; 1.95 10.48 19.98; 1.11 8.96 19.74; 4.28 12.03 19.57; 1.55 13.65 18.78; 1.23 8.44 18.07; 4.21 10.25 17.06; 1.26 13.30 17.09; 2.07 11.95 16.28; 0.25 8.85 16.69; 4.48 13.06 16.93; 3.89 11.65 15.95; 4.10 7.50 16.15; 1.31 8.98 15.29; 2.05 5.12 6.00; 4.51 5.12 6.00; 3.69 3.94 7.97; 2.87 6.30 7.97; 2.05 5.13 9.96; 4.52 5.13 9.95; 3.70 3.95 11.93; 2.89 6.32 11.94; 2.10 5.15 13.85; 4.56 5.10 13.83; 3.69 7.48 6.00; 1.23 7.48 6.00; 0.41 6.30 7.97; 4.51 8.67 7.97; 3.70 7.48 9.94; 1.23 7.48 9.95; 0.42 6.32 11.95; 4.50 8.65 11.94; 3.73 7.42 14.08; 1.29 7.50 13.82; 2.05 12.21 6.00; 4.51 12.21 6.00; 3.69 11.03 7.97; 2.87 13.39 7.97; 2.05 12.21 9.96; 4.51 12.21 9.96; 3.65 11.01 11.91; 2.86 13.38 11.97; 1.98 12.19 14.03; 4.45 12.17 13.79; 0.41 9.85 6.00; 2.87 9.85 6.00; 2.05 8.67 7.97; 1.23 11.03 7.97; 0.40 9.84 9.96; 2.86 9.84 9.94; 2.06 8.66 11.93; 1.21 11.04 11.93; 0.31 9.89 13.86; 2.85 9.79 13.84; 3.69 0.40 6.00; 1.23 0.40 6.00; 0.41 13.39 7.97; 4.51 1.58 7.97; 3.69 0.40 9.97; 1.23 0.40 9.96; 0.41 13.40 11.96; 4.52 1.58 11.97; 3.73 0.39 14.00; 1.26 0.40 13.88; 0.41 2.76 6.00; 2.87 2.76 6.00; 2.05 1.58 7.97; 1.23 3.94 7.97; 0.40 2.76 9.96; 2.87 2.76 9.95; 2.05 1.58 11.96; 1.23 3.93 11.92; 0.40 2.80 14.00; 2.81 2.84 13.80"}, "run_times": ["structure search with the learned potential PET-MAD and D3 (186 atoms): 362 s on 16 vCPUs (Intel Xeon).", "r²SCAN+rVV10 relaxation of the stack in our DFT code (186 atoms): 2,814 s on 32 vCPUs (AMD EPYC).", "r²SCAN+rVV10 gating of the stack with frozen ions in our DFT code, 2 runs (186 atoms): 1,465 to 1,688 s each on 60 vCPUs (Intel Xeon).", "r²SCAN+rVV10 dielectric response of the bulk crystal in our DFT code (9 atoms): 50 s on 16 vCPUs (AMD EPYC)."]}